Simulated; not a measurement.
{"formula": "CaPtGe3", "space_group": "I4mm", "property": "plasma frequency and Fermi velocity", "method": {"name": "r²SCAN", "program": "The DFT code and BoltzTraP2 26.3.1", "known_error": "In our tests on 28 metals, its plasma frequencies missed the measured ones by 13% in the median and were mostly too high, most of all in the magnets Fe and FeSn, at 1.7 and 2.6 times the measured."}, "notes": ["BoltzTraP2 interpolated the bands from 525 irreducible k-points. The sums over the Fermi surface are at 300 K, without spin–orbit coupling. The plasma frequency is Drude's, unscreened. All electrons are taken to have one mean free path λ, which isn't calculated. Correlations that make electrons heavier are left out."], "values": {"plasma_frequency_eV": 4.7, "rms_fermi_velocity_1e5_m_per_s": 7.62, "resistivity_times_mean_free_path_1e-16_ohm_m2": 18.0, "lowest_plasma_frequency_eV": 4.31, "highest_plasma_frequency_eV": 4.88, "resistivity_times_mean_free_path_along_best_axis_1e-16_ohm_m2": 17.4, "resistivity_times_mean_free_path_along_worst_axis_1e-16_ohm_m2": 19.4}, "structure": {"cell": {"a": 4.43, "c": 10.09}, "sites": [["Ca", "2a", 0, 0, 0], ["Pt", "2a", 0, 0, 0.3549], ["Ge", "2a", 0, 0, 0.5952], ["Ge", "4b", 0, 0.5, 0.2419]], "relaxed_in": "r²SCAN", "starting_structure": "a calculated one from the Alexandria database"}, "ground_state": {"method": "r²SCAN", "program": "dft", "energy_above_hull_meV_per_atom": 38, "magnetic_order": "none"}, "notes_on_the_results": {"notes": ["The plasma frequency is 4.88 eV in the ab plane and 4.31 along c, with a root mean square of 4.70. On their own k-mesh, these sums have 0.29 states per eV and atom at the Fermi level.", "The resistivity times λ is 17.4 × 10⁻¹⁶ Ω m² in the ab plane and 19.4 along c, with a harmonic mean of 18.0."]}, "run_times": {"this_property": ["r²SCAN single point with band energies, 4 runs (5 atoms, 512 k-points): from 14 s (bands at 89 k-points) to 31 s (bands at 320 k-points) on 4 vCPUs (AMD EPYC), summing to 98 s.", "r²SCAN single point with band energies (5 atoms, 512 k-points, bands at 525 k-points): 8 s on 16 vCPUs (AMD EPYC).", "BoltzTraP2, band interpolation and Boltzmann transport, 3 runs (5 atoms, 3 bands): from 8 s (525 irreducible k-points) to 9 s (180 irreducible k-points) on 4 vCPUs (AMD EPYC), summing to 26 s.", "Together these used 10 vCPU-minutes."]}}